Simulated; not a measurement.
{"formula": "In2Te3", "space_group": "I4_1md", "property": "surface energy and band edges", "of": {"face": "(2 1 1)", "terminations": ["half a plane of In, with Te at 0.50 Å, half a plane of Te at 0.81 Å and Te at 1.36 Å beneath it as cut", "Te, with half a plane of Te at 0.12 Å, In at 0.75 Å, half a plane of In at 0.92 Å and Te at 1.77 Å beneath it as cut"]}, "method": {"name": "r²SCAN+rVV10 on a slab", "program": "dft"}, "notes": ["The cut isn't flat, but goes round some atoms.", "The cut breaks 4.3 In–Te (2.75 to 2.85 Å) bonds per nm², for the two new faces together.", "The slab's two sides differ, so its energy and stress are their means, and any pair of numbers is in the order of the terminations.", "The slab is bare and stoichiometric. A learned potential (PET-OMat) chose its cut and starting positions, from which r²SCAN+rVV10 relaxed it, with its middle held.", "The values leave out spin–orbit coupling.", "The remaining notes are on the crystal's structure and ground state.", "The gap in r²SCAN+rVV10 is typically 20 to 30% too narrow, by our tests.", "With spin–orbit coupling a gap in r²SCAN+rVV10 is usually too narrow, so it needn't be nearer the real one than the gap without."], "caution": "Some of these results are doubtful; see the notes after them.", "structure": {"cell": {"a": 8.071, "c": 12.424}, "sites": [["In", "8b", 0, 0.2342, 0], ["Te", "4a", 0, 0, 0.6119], ["Te", "8b", 0, 0.2385, 0.2251]], "relaxed_in": "r²SCAN+rVV10", "starting_structure": "a calculated one from the Alexandria database", "slab": {"atoms": 40, "thickness_A": 13.9, "surface_cell": {"a": 8.44, "b": 14.19, "gamma": 102.8}}}, "values": {"mean_surface_energy_J_per_m2": null, "ionisation_energy_eV": null, "electron_affinity_eV": null}, "ground_state": {"method": "r²SCAN+rVV10", "program": "dft", "energy_above_hull_meV_per_atom": 39, "magnetic_order": "none"}, "notes_on_the_results": {"notes": ["More than 3.5 Å below the face, neighbouring atoms move 0.5 Å against each other as the slab relaxes, so it may no longer be a piece of this crystal. So its figures are unreliable, and none is given as a value.", "The remaining notes are on the crystal's structure and ground state.", "The crystal lies 39 meV per atom above another structure of this formula, one from our own calculations in space group Cc."], "on_the_method": {"known_error": "None applies, since it gives no value."}}, "run_times": {"this_property": ["The learned potential PET-OMat, first guess at the structure, which DFT may not use (10 atoms): 11 s on 4 vCPUs (AMD EPYC).", "The learned potential PET-OMat, screening and relaxations of candidate slabs, 3 runs (at most 128 atoms): from 73 s (1 face) to 7.0 min (12 faces) on 16 vCPUs (AMD EPYC), summing to 9.8 min.", "r²SCAN+rVV10 single point, 20 runs: from 15 s (20 atoms, 24 k-points) to 13 min (120 atoms, 16 k-points, cell with vacuum) on 16 vCPUs (AMD EPYC), summing to 54 min.", "r²SCAN+rVV10 single point, 3 runs (10 atoms): from 18 s (45 k-points) to 23 s (42 k-points) on 4 vCPUs (AMD EPYC), summing to 60 s.", "r²SCAN+rVV10 relaxation in a fixed cell, 6 runs (cell with vacuum): from 57 s (40 atoms, 4 k-points, 9 steps) to 8.8 min (60 atoms, 6 k-points, 21 steps) on 16 vCPUs (AMD EPYC), summing to 22 min.", "r²SCAN+rVV10 single point with band energies, 2 runs (cell with vacuum): 88 s (40 atoms, 9 k-points, bands at 20 k-points) and 5.9 min (60 atoms, 28 k-points, bands at 17 k-points) on 16 vCPUs (AMD EPYC).", "r²SCAN+rVV10 single point with band energies, 2 runs (10 atoms, bands at 1 k-point): 10 s (16 k-points) and 15 s (75 k-points) on 4 vCPUs (AMD EPYC).", "HSE06 single point with band energies (10 atoms, 75 k-points, bands at 1 k-point): 29 s on 16 vCPUs (AMD EPYC).", "Together these used 25 vCPU-hours.", "These runs were for 5 cuts of its faces together."]}}